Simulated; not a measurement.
{"formula": "SrGa2S4", "space_group": "Fddd", "property": "the electronic and static permittivities, Born charges and optical vibrations at Γ", "method": {"name": "the dielectric response, starting from the crystal as relaxed in r²SCAN0", "program": "our DFT code", "run_in": "r²SCAN0", "by_quantity": ["birefringence: r²SCAN0, of the electrons alone, at long wavelengths; in size", "refractive index: r²SCAN0, of the electrons alone, at long wavelengths"], "in_general": "Perturbation theory gives the electronic permittivity and, except in most magnets, the Born charges. Where it can't take the ground state's functional, another stands in. Harmonic vibrations give the ions' part. Against measurements, r²SCAN's electronic permittivity was typically 5% off (HSE06's 2%), at worst 31% high or 66% low, and the top frequency 3%. Across 120 crystals, r²SCAN's static permittivity was typically 4% off below 20, and 21% above. Our DFT code gives the electrons' response and force constants. A repeat uses VASP. Our own scripts take slopes where runs give only forces or Berry phases, impose symmetry and sum rules, find the modes, and apply Gonze and Lee's formulas.", "caveats": ["Our DFT code calculated the response to a field and the vibrations at Γ by perturbation theory in r²SCAN0, for the relaxed crystal. The force constants come from a coarser k-mesh than usual, and are corrected by the change that r²SCAN shows between the two. The field's k-mesh was a little too coarse. So the response is corrected by two thirds of the change that r²SCAN shows from that mesh to a converged one, since HSE06's electronic permittivity changed by about that share in our tests.", "Those differ slightly, which adds to the error of any difference between the runs, and can by itself fail a check."]}, "structure": {"origin_choice": 2, "cell": {"a": 12.208, "b": 20.548, "c": 21.004}, "sites": [["Sr", "8a", 0.125, 0.125, 0.125], ["Sr", "8b", 0.125, 0.125, 0.625], ["Sr", "16g", 0.125, 0.125, 0.3733], ["Ga", "32h", 0.0858, 0.3036, 0.2498], ["Ga", "32h", 0.1234, 0.2627, 0.7505], ["S", "32h", 0.0011, 0, 0.9186], ["S", "32h", 0.0012, 0.2503, 0.6689], ["S", "32h", 0.0069, 0.3452, 0.499], ["S", "32h", 0.0148, 0.0768, 0.751]], "relaxed_in": "r²SCAN0", "starting_structure": "a calculated one from the Materials Project"}, "values": {"electronic_permittivity": 4.5, "static_permittivity": 8.2, "refractive_index": 2.12, "birefringence": 0.189, "lowest_optical_vibration_at_Γ_in_cm⁻¹": 58, "highest_vibration_at_Γ_without_the_longitudinal_shift_in_cm⁻¹": 424, "highest_vibration_at_Γ_with_the_longitudinal_shift_in_cm⁻¹": 424}, "notes_on_the_results": {"notes": ["Our DFT code calculated the response to a field and the vibrations at Γ by perturbation theory in r²SCAN0, for the relaxed crystal. The force constants come from a coarser k-mesh than usual, and are corrected by the change that r²SCAN shows between the two. The field's k-mesh was a little too coarse. So the response is corrected by two thirds of the change that r²SCAN shows from that mesh to a converged one, since HSE06's electronic permittivity changed by about that share in our tests. Uncorrected, its mean is 4.42.", "Electronic permittivity ε∞, with the ions held: 4.87 along a, 4.55 along b and 4.07 along c, with a mean of 4.50. Well below the gap and above the vibrations, the mean gives a refractive index of 2.120, and the birefringence is 0.189.", "Born charges in e, as means over directions, with their range over an element's sites: Sr +2.52 to +2.53, Ga +2.54 to +2.61, S −1.97 to −1.87.", "Static permittivity, with the ions free and the cell held: 8.68 along a, 8.63 along b and 7.30 along c, with a mean of 8.20. Of the 3.71 that the ions add to the mean, 0.46 comes from the vibration at 219 cm⁻¹ (kinetic energy 77% S and 16% Ga), 0.42 from that at 196 cm⁻¹ (83% S and 11% Sr) and 0.32 from that at 113 cm⁻¹ (61% Sr, 25% Ga and 14% S). The lowest vibration that adds 0.1 or more is at 93 cm⁻¹ (39% Sr, 31% S and 30% Ga), and adds 0.13. The polar vibrations' mean frequency, weighted by what each adds and taken over inverse squares, is 168 cm⁻¹. That leaves out those under 93 cm⁻¹, which together add only 0.04.", "Optical vibrations at Γ, without the longitudinal shift, run from 58 to 424 cm⁻¹, and number 165. The lowest one's kinetic energy is 58% Ga and 39% S, and the highest one's 71% S and 29% Ga. With the field that a long polar wave brings, the highest frequency in any direction is 424 cm⁻¹."]}, "run_times": {"this_calculation": ["Our DFT code, r²SCAN0 DFPT Γ-point phonons with their ground state (56 atoms, 4 k-points): 3.7 h on 32 vCPUs (Intel Xeon).", "Our DFT code, r²SCAN DFPT Γ-point phonons with their ground state, 2 runs (56 atoms): 4.6 min (2×2×2 k-mesh) and 4.8 min (4 k-points) on 16 vCPUs (Intel Xeon).", "Our DFT code, r²SCAN0 single point (56 atoms, 3 k-points): 45 s on 16 vCPUs (AMD EPYC).", "Our DFT code, r²SCAN0 DFPT permittivity and Born charges with their ground state (56 atoms, 3 k-points): 20 min on 32 vCPUs (AMD EPYC).", "Our DFT code, r²SCAN DFPT permittivity and Born charges with their ground state (56 atoms, 3 k-points): 4.0 min on 16 vCPUs (AMD EPYC).", "Our DFT code, r²SCAN DFPT permittivity and Born charges with their ground state (56 atoms, 2×2×2 k-mesh, 2×2×2 k-mesh for the density and further k-points of its own for the field's response): 1.7 min on 16 vCPUs (AMD EPYC).", "Together these used 133 vCPU-hours."]}}